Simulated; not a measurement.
{"formula": "Rb2PtI2Br4", "space_group": "I4/mmm", "property": "spin–orbit splittings at the band edges", "method": {"name": "r²SCAN with spin–orbit coupling", "program": "dft", "known_error": "In our tests on 11 semiconductors with no atom heavier than tellurium, r²SCAN's split-off energies were typically 5% under the measured ones (in Carrier and Wei, arXiv:cond-mat/0403409), while its gaps are usually too narrow, and its spin splittings have had only one test against measurement (Sakano et al., arXiv:1205.3005)."}, "notes": ["The bands, and so the gap, were made self-consistent with spin–orbit coupling, with no atom moved.", "The crystal has an inversion, which with time reversal keeps every level twofold, so no band's spins are split.", "Coordinates of k are in the reciprocal axes of the conventional cell.", "The remaining notes are on the crystal's structure and ground state.", "With spin–orbit coupling a gap in r²SCAN+rVV10 is usually too narrow, so it needn't be nearer the real one than the gap without."], "caution": "The crystal's structure or ground state is in some doubt; see the notes after the results.", "structure": {"cell": {"a": 7.596, "c": 10.505}, "sites": [["Rb", "4d", 0, 0.5, 0.25], ["Pt", "2a", 0, 0, 0], ["I", "4e", 0, 0, 0.2546], ["Br", "8h", 0.2317, 0.2317, 0]], "relaxed_in": "r²SCAN+rVV10", "starting_structure": "a calculated one, made by putting other elements into a structure from the Materials Project or the Crystallography Open Database and relaxing it with the learned potential PET-OMat"}, "values": {"r²SCAN_gap_without_the_coupling_eV": 0.78, "r²SCAN_gap_with_the_coupling_eV": 0.62, "valence_top_at": "Γ", "conduction_bottom_at": "zone-boundary point k = (0, 0, 1)", "valence_spin_splitting_meV": 0, "valence_spin_splitting_coefficient_α_eV_Å": 0, "conduction_spin_splitting_meV": 0, "conduction_spin_splitting_coefficient_α_eV_Å": 0}, "ground_state": {"method": "r²SCAN+rVV10", "program": "dft", "energy_above_hull_meV_per_atom": 9, "magnetic_order": "none"}, "notes_on_the_results": {"notes": ["Without the coupling, neither edge is a threefold level that lies clear of the other bands, so no split-off energy is given.", "The remaining notes are on the crystal's structure and ground state.", "The crystal's relaxation moved far from the starting structure.", "In our tests on compounds of Rh, Ir, Pd, Pt or Au with oxygen or a halogen, so narrow a gap in r²SCAN+rVV10 was typically 45 to 65% narrower than HSE06's, which may itself be too wide."]}, "run_times": {"this_property": ["r²SCAN single point, 2 runs (9 atoms): 6 s (3×3×3 k-mesh) and 10 s (5×5×5 k-mesh) on 4 vCPUs (Intel Xeon).", "r²SCAN single point with band energies, 3 runs (9 atoms, 75 k-points): from 14 s (bands at 23 k-points) to 24 s (bands at 25 k-points) on 4 vCPUs (Intel Xeon), summing to 55 s.", "r²SCAN+SOC single point with band energies (9 atoms, 75 k-points, with a search for the band edges over many further k-points): 8 s on 16 vCPUs (AMD EPYC).", "Together these used 6.9 vCPU-minutes."]}}